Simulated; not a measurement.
{"formula": "LuCu3Fe4O12", "space_group": "Im-3", "property": "magnetocrystalline anisotropy and orbital moments", "method": {"name": "r²SCAN with spin–orbit coupling, by second variation with a local stand-in for r²SCAN's exchange–correlation kernel in the spins' response", "program": "dft", "known_error": "We haven't tested its orbital moments against measurements."}, "notes": ["In the calculated order, spins are opposed in all of the Fe–Fe pairs at 3.68 Å and in none at 5.20 Å. The real crystal's pattern can be another.", "Spin–orbit coupling is added to the collinear state by second variation. In r²SCAN the spin moments within atomic spheres are Fe ±3.70 μB. This calculation leaves out the U, so its moments and gap differ from the ground state's. Without spin–orbit coupling, and on a rough k-mesh, the gap is about 0.4 eV.", "The crystal and its order are cubic, so to second order in the coupling no direction is favoured. The fourth-order constant that is left isn't calculated.", "Orbital moments are means over a site's atoms, within atomic spheres, in second variation, and positive where parallel to the atom's spin.", "The finest k-mesh has 54 points, with 215 empty bands and a smearing of 0.05 eV.", "The remaining notes are on the crystal's structure and ground state.", "The measured crystal that matches it was made under high pressure, and may be only metastable at normal pressure.", "In our tests on oxides, the gap in r²SCAN with a U missed measured ones by 0.5 eV on average, and was about as often too wide as too narrow.", "r²SCAN+U can choose the wrong magnetic order, or give one to a crystal that really has none."], "values": {"anisotropy_constant_MJ_per_m3": null, "orbital_moments_μB": {"spins along a": {"Fe": 0.014}}}, "structure": {"cell": {"a": 7.353}, "sites": [["Lu", "2a", 0, 0, 0], ["Cu", "6b", 0, 0.5, 0.5], ["Fe", "8c", 0.25, 0.25, 0.25], ["O", "24g", 0, 0.1646, 0.3065]], "relaxed_in": "r²SCAN+U (U = 3 eV on Cu and 2.5 eV on Fe)", "starting_structure": "a measured one from the Crystallography Open Database"}, "ground_state": {"method": "r²SCAN+U", "program": "dft", "energy_above_hull_meV_per_atom": 66, "magnetic_order": "antiferromagnetic"}, "notes_on_the_results": {"notes": ["The remaining notes are on the crystal's structure and ground state.", "Against the structure on which the magnetic orders were first compared, the lowest one's relaxation shifts atoms by up to 0.10 Å."]}, "run_times": {"this_property": ["r²SCAN single point with force-theorem magnetic anisotropy (40 atoms, 54 k-points, spin-polarised): 57 s on 16 vCPUs (AMD EPYC)."]}}